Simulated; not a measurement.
{"formula": "LiAg", "space_group": "Pm-3m", "property": "Seebeck coefficient against doping and temperature", "of": {"carriers": "electrons"}, "method": {"name": "Boltzmann equation at a constant relaxation time, on HSE06's bands with spin–orbit coupling, as our own script fitted them to its levels and r²SCAN's", "program": "The DFT code and BoltzTraP2 26.3.1", "known_error": "In our tests on five undoped semimetals at 300 K, it had the wrong sign in two, and missed the measured coefficients by 8 to 79 μV/K, while it gave another, Fe₂VAl, a false gap of about 1 eV. In later tests with the DFT code on ScAs and WSi₂, whose bands overlap by over 1 eV, it had the right signs, and missed their small coefficients by up to 7 μV/K. Our only test on a doped crystal whose bands overlap by over 0.1 eV in r²SCAN was Cu₃SbSe₄, which is really a semiconductor, and there it missed measured coefficients by up to 370 μV/K."}, "notes": ["Each mass is that of one parabolic band with as many electrons and the same conductivity or Seebeck coefficient. Those are of the electrons alone, and count the undoped crystal's own among them.", "While one sign of carrier conducts, the coefficient depends on how the relaxation time changes with energy, and not on its length. The second set of values has scattering in proportion to the density of states, which in doped crystals missed measurements by more, nearly always falling short, and sometimes had the wrong sign. Among undoped semimetals it had the measured sign in CoSi, NbP, NbAs, TaAs and ScAs, but on r²SCAN's bands not in Fe₂VAl.", "Doping only moves the Fermi level in the static crystal's bands, which is crude at 10²¹ per cm³. Phonon drag and polarons are left out, and whether the crystal can be so doped or so heated isn't calculated.", "The remaining notes are on the crystal's structure and ground state.", "A real form can lie above another if it is made at high pressure or temperature. DFT can also misrank two forms, as r²SCAN puts rutile above anatase, and hcp Co above bcc."], "caution": "Some of these results are doubtful; see the notes after them.", "values": {"net_doping_per_cm3": [1e+18, 1e+19, 1e+20, 1e+21], "seebeck_coefficient_microvolt_per_K": {"300 K": [-2, -2, -2, -3], "600 K": [-5, -5, -5, -5], "900 K": [-8, -8, -8, -8]}, "seebeck_coefficient_with_scattering_by_density_of_states_microvolt_per_K": {"300 K": [0, 0, 0, 0], "600 K": [1, 1, 1, 2], "900 K": [2, 2, 2, 2]}, "conductivity_over_relaxation_time_1e18_per_ohm_m_s": {"300 K": [1300, 1300, 1300, 1400], "600 K": [1300, 1300, 1300, 1400], "900 K": [1300, 1300, 1300, 1400]}, "undoped_seebeck_coefficient_microvolt_per_K": {"300 K": -2, "600 K": -5, "900 K": -8}, "undoped_seebeck_coefficient_with_scattering_by_density_of_states_microvolt_per_K": {"300 K": 0, "600 K": 1, "900 K": 2}, "undoped_conductivity_over_relaxation_time_1e18_per_ohm_m_s": {"300 K": 1300, "600 K": 1300, "900 K": 1300}, "undoped_carriers_of_each_sign_per_cm3": {"300 K": 7.4e+21, "600 K": 7.4e+21, "900 K": 7.5e+21}, "fermi_level_above_the_conduction_band_bottom_eV": {"300 K": [1.61, 1.61, 1.62, 1.67], "600 K": [1.61, 1.61, 1.62, 1.67], "900 K": [1.61, 1.61, 1.61, 1.67]}, "conductivity_mass_in_electron_masses": {"300 K": [0.25, 0.25, 0.25, 0.26], "600 K": [0.25, 0.25, 0.25, 0.26], "900 K": [0.26, 0.26, 0.26, 0.26]}, "seebeck_mass_in_electron_masses": {"300 K": [0.79, 0.79, 0.81, 0.96], "600 K": [0.85, 0.85, 0.85, 0.86], "900 K": [0.83, 0.83, 0.83, 0.84]}, "highest_power_factor_over_relaxation_time_1e10_W_per_m_K2_s": {"300 K": 1.4, "600 K": 4.0, "900 K": 8.3}, "doping_at_that_power_factor_per_cm3": {"300 K": 8e+20, "600 K": 1e+21, "900 K": 1e+21}, "seebeck_coefficient_at_that_power_factor_microvolt_per_K": {"300 K": -3, "600 K": -5, "900 K": -8}, "overlap_of_these_bands_eV": 6.14}, "structure": {"cell": {"a": 3.143}, "sites": [["Li", "1a", 0, 0, 0], ["Ag", "1b", 0.5, 0.5, 0.5]], "relaxed_in": "r²SCAN", "starting_structure": "a measured one from the Crystallography Open Database"}, "ground_state": {"method": "r²SCAN", "program": "dft", "energy_above_hull_meV_per_atom": 11, "magnetic_order": "none"}, "notes_on_the_results": {"notes": ["The bands are r²SCAN's, corrected by a fit to HSE06's own levels at 67 k-points. Near the edges the fit misses a point that is left out of it by about 5 meV, on average.", "The bands have an overlap of 6.14 eV, against an overlap of 5.66 eV in r²SCAN with spin–orbit coupling. A narrow gap or an overlap can change much with the method, and these results with it.", "Within 0.3 eV of their bottom, the conduction bands have minima at X (3 valleys). Valleys with a barrier of under 15 meV between them count as one.", "BoltzTraP2 interpolated the bands from 798 k-points that symmetry leaves distinct, and misses further points in and around the overlap by about 4 meV.", "If the real crystal has a gap, even HSE06 may leave it too narrow or closed, since the structure was relaxed without one, which can move the bonds that set it.", "The undoped crystal's own electrons and holes change the coefficient by 10 μV/K or more up to 10²¹ per cm³ at 300 K, up to 10²¹ at 600 K and up to 10²¹ at 900 K, and the second set's often at heavier doping and lower temperature too. Those values hang on the overlap, and on giving electrons and holes the same relaxation time.", "The undoped values hang on the overlap, and the coefficient above all on the assumption that electrons and holes have the same relaxation time. At 600 and 900 K the two sets disagree even in its sign, so the bands alone don't settle it.", "The highest power factor is sought among the dopings of 10¹⁷ to 10²¹ per cm³ that give the coefficient the carriers' own sign, and leave the Fermi level within 0.5 eV of the overlap. At 600 and 900 K it is still rising at one of those limits. At 300, 600 and 900 K its coefficient is under 100 μV/K in size, so the carriers' own conduction of heat would leave a poor thermoelectric.", "The remaining notes are on the crystal's structure and ground state.", "The crystal lies 11 meV per atom above another structure of this formula, one from Alexandria in space group I4_1/amd."]}, "run_times": {"this_property": ["r²SCAN+SOC single point with band energies, 7 runs (2 atoms, 13×13×13 k-mesh): from 9 s (bands at 19 k-points) to 18 s (bands at 281 k-points) on 4 vCPUs (Intel Xeon), summing to 86 s.", "Gaussian-process model of a hybrid's correction to the bands, 3 runs: 1 to 2 s each on 4 vCPUs (AMD EPYC), summing to 4 s.", "HSE06+SOC single point with band energies, 2 runs (2 atoms, 256 k-points, light settings): 13 s (bands at 28 k-points) and 19 s (bands at 20 k-points) on 16 vCPUs (Intel Xeon).", "BoltzTraP2, band interpolation and Boltzmann transport (2 atoms, 3 bands, 798 irreducible k-points): 69 s on 4 vCPUs (AMD EPYC).", "BoltzTraP2, band interpolation and search for valleys (2 atoms, 3 bands, 798 irreducible k-points): 58 s on 4 vCPUs (AMD EPYC).", "Together these used 23 vCPU-minutes."]}}